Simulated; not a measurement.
{"formula": "Ga2Ti7O6", "space_group": "C2/m", "property": "orbital make-up of the electronic states", "method": {"name": "r²SCAN, with Löwdin's projections of the states", "program": "our DFT code", "known_error": "In our tests on 61 crystals, our DFT code and VASP agreed within 0.05 eV on a centre and 1 point on a share nine times in ten, but another choice of orbitals often changes a share by 10 to 60% of itself, and typically moves a centre by 0.1 eV, or by 0.3 for an early metal's d and 0.7 for a metal's p."}, "notes": ["Our DFT code projects the states on free atoms' orbitals, made orthogonal by Löwdin's method, and our own script averages over energy, so counts and shares are approximate.", "A shell's centre is the mean energy of the middle 80% of its filled states, over all its element's atoms, and its marks are the means around their 10% and 90% points. Its count includes its share of the bonds, so a formally empty shell has one too.", "What a shell has below the lowest energy that is counted, as in the 2s bands of N, O and F, is left out, so its count can be short.", "Energies are from the Fermi level, and states are counted down to −12 eV, or −17 for Ga 4s. A shell may have gaps between its marks, so its centre is a mean and needn't be a level. Weight in a distant band can pull a mark far out, and the centre too.", "Densities of states are of both spins, and are converged to about 5%, except beside narrow peaks and in dips. Those at the Fermi level are averaged over about 0.1 eV, so beside a steep edge they take in its tail.", "The rest of the states lies in shells that aren't named, such as most elements' outer s, or in no orbital, as between the atoms. Most metals' empty p shells aren't projected on, so their neighbours' counts and shares take in part of that weight."], "structure": {"cell": {"a": 17.242, "b": 2.964, "c": 7.214, "beta": 105.86}, "sites": [["Ga", "4i", 0.0619, 0, 0.6874], ["Ti", "2a", 0, 0, 0], ["Ti", "4i", 0.2101, 0, 0.6542], ["Ti", "4i", 0.3385, 0, 0.0394], ["Ti", "4i", 0.4259, 0, 0.6195], ["O", "4i", 0.2343, 0, 0.1475], ["O", "4i", 0.3108, 0, 0.5414], ["O", "4i", 0.4193, 0, 0.883]], "relaxed_in": "r²SCAN", "starting_structure": "a calculated one from the Open Quantum Materials Database"}, "values": {"filled_shells": {"Ga 4s": {"electrons_per_atom": 1.2, "centre_eV": -7.21, "lower_mark_eV": -9.3, "upper_mark_eV": -4.3}, "Ga 4p": {"electrons_per_atom": 2.5, "centre_eV": -3.0, "lower_mark_eV": -7.0, "upper_mark_eV": -1.4}, "Ti 3d": {"electrons_per_atom": 2.6, "centre_eV": -2.94, "lower_mark_eV": -7.3, "upper_mark_eV": -0.4}, "O 2p": {"electrons_per_atom": 4.9, "centre_eV": -6.35, "lower_mark_eV": -7.7, "upper_mark_eV": -4.8}}, "states_at_the_fermi_level_per_eV_per_atom": 0.33, "mean_states_per_eV_per_atom_in_ranges_from_the_fermi_level": {"−1.5 to 0 eV": 0.4, "−0.3 to 0 eV": 0.41, "0 to 0.3 eV": 0.3, "0 to 1.5 eV": 0.69}, "shares_at_the_fermi_level_percent": {"Ti 3d": 88, "O 2p": 5, "Ga 4p": 3, "the rest": 4}, "states_at_the_fermi_level_per_eV_per_atom_of_its_element": {"Ga 4s": 0.012, "Ga 4p": 0.079, "Ti 3d": 0.63, "O 2p": 0.043}}, "ground_state": {"method": "r²SCAN", "program": "our DFT code", "energy_above_hull_meV_per_atom": 0, "magnetic_order": "none"}, "notes_on_the_results": {"notes": ["Within 1.5 eV of the Fermi level the density of states, per eV and atom and averaged over about 0.1 eV, is highest (1.02) at the upper end of that range. Within 1.5 eV of the Fermi level it is lowest (0.28) at −1.15 eV."]}, "run_times": {"this_property": ["Our DFT code, r²SCAN single point with density of states (15 atoms, 720 k-points, 4,840-point k-mesh for the density of states): 2.7 min on 16 vCPUs (Intel Xeon)."]}}